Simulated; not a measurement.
{"formula": "Y4CuZn2Ga", "space_group": "R-3m", "property": "Bader charges", "method": {"name": "r²SCAN, with Bader's analysis of the density", "program": "our DFT code", "known_error": "In our tests on over 100 crystals, our DFT code's and VASP's mean charges of an element differed by 0.01 e in the median, and by about 0.3 e at most, in perchlorates, where our DFT code's match a calculation with all the electrons."}, "notes": ["A Bader charge is not an oxidation state: in a salt it's usually smaller, and in an alloy it also counts how the atoms share the space.", "Our own script averages the atoms' charges, and gives any maximum of the density on a bond between two like atoms of a non-metal or metalloid to those atoms.", "Electrons between the atoms, as in an electride, count as an atom's unless the density has a maximum there."], "values": {"mean_charges_e": {"Y": 1.5, "Cu": -1.61, "Zn": -1.37, "Ga": -1.67}, "mean_basin_volumes_Å3": {"Y": 17.2, "Cu": 26.5, "Zn": 26.4, "Ga": 29.8}}, "structure": {"cell": {"a": 5.01, "c": 24.564}, "sites": [["Y", "6c", 0, 0, 0.1229], ["Y", "6c", 0, 0, 0.373], ["Cu", "3a", 0, 0, 0], ["Zn", "6c", 0, 0, 0.2502], ["Ga", "3b", 0, 0, 0.5]], "relaxed_in": "r²SCAN", "starting_structure": "a calculated one from the Alexandria database"}, "ground_state": {"method": "r²SCAN", "program": "our DFT code", "energy_above_hull_meV_per_atom": 36, "magnetic_order": "none"}, "run_times": {"this_property": ["Our DFT code, r²SCAN single point with Bader charges (8 atoms, 500 k-points): 20 s on 4 vCPUs (AMD EPYC)."]}}